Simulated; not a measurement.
{"formula": "MgAu5Ga", "space_group": "P4/mmm", "property": "band gap", "method": {"name": "HSE06, without phonons or spin–orbit coupling", "program": "dft", "known_error": "In our tests HSE06 closed several narrow gaps, of up to 0.3 eV, and an optical one of 0.75 eV. A zero can also be false where the real crystal has a lower symmetry."}, "caution": "The crystal's structure or ground state is in some doubt; see the notes after the results.", "values": {"band_gap_eV": 0.0, "band_gap_with_spin_orbit_eV": null}, "structure": {"cell": {"a": 4.182, "c": 7.216}, "sites": [["Mg", "1a", 0, 0, 0], ["Au", "1c", 0.5, 0.5, 0], ["Au", "4i", 0, 0.5, 0.2806], ["Ga", "1b", 0, 0, 0.5]], "relaxed_in": "r²SCAN", "starting_structure": "a calculated one from the Alexandria database"}, "ground_state": {"method": "r²SCAN", "program": "dft", "energy_above_hull_meV_per_atom": 61, "band_gap_eV": 0.0, "band_gap_with_spin_orbit_eV": 0.0, "magnetic_order": "none"}, "notes_on_the_results": {"notes": ["HSE06 with spin–orbit coupling wasn't run, since so plain a metal would have no gap with it either.", "The remaining notes are on the crystal's structure and ground state.", "Another structure of this formula, one from Alexandria in space group P4/mmm too but with its atoms arranged differently, lies 39 meV per atom below the crystal."]}, "run_times": {"this_property": ["HSE06 single point with band energies (7 atoms, 128 k-points, bands at 5 k-points): 30 s on 16 vCPUs (Intel Xeon)."]}}